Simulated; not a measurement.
{"formula": "KCd4V3O12", "space_group": "Cc", "property": "effective masses", "method": {"name": "r²SCAN without spin–orbit coupling or phonons, as the bare bands' conductivity masses, averaged over each edge's carriers at 300 K", "program": "The DFT code and BoltzTraP2 26.3.1"}, "notes": ["A carrier's mass is the harmonic mean over directions.", "The distance to the next band is the least at one k-point, among the states within 0.1 eV of the edge.", "Coordinates of k are in the reciprocal axes of the conventional cell.", "The remaining notes are on the crystal's structure and ground state.", "In a chromate or an alkali metal's vanadate, the gap in r²SCAN can be too wide, as four were by 15 to 23% in our tests."], "caution": "Some of these results are doubtful; see the notes after them.", "values": {"electron_mass_mₑ": 3.7, "electron_masses_by_direction_mₑ": {"along c": 1.4, "normal to the bc plane": 26, "along b": 28}, "electron_density_of_states_mass_mₑ": 4.8, "effective_density_of_conduction_states_at_300_K_per_cm3": 2.7e+20, "conduction_bottom_at": "Γ", "distance_to_the_next_conduction_band_eV": 0.17, "hole_mass_mₑ": 4.0, "hole_masses_by_direction_mₑ": {"at 2° from a": 2.9, "at 2° from the normal to the ab plane": 4.1, "along b": 6.5}, "hole_density_of_states_mass_mₑ": 4.7, "effective_density_of_valence_states_at_300_K_per_cm3": 2.5e+20, "valence_top_at": "near k = (0.34, 0, −0.51)", "distance_to_the_next_valence_band_eV": 0.0}, "structure": {"cell": {"a": 12.958, "b": 13.515, "c": 7.068, "beta": 115.24}, "sites": [["K", "4a", 0.0006, 0.0335, -0.0001], ["Cd", "4a", 0.0035, 0.2655, 0.5068], ["Cd", "4a", 0.2229, 0.1611, 0.3956], ["Cd", "4a", 0.2795, 0.342, 0.0991], ["Cd", "4a", 0.4809, 0.006, 0.7883], ["V", "4a", 0.0011, 0.2972, 1.0001], ["V", "4a", 0.2378, 0.1085, 0.8866], ["V", "4a", 0.2672, 0.3881, 0.611], ["O", "4a", 0.0463, 0.2252, 0.2184], ["O", "4a", 0.0963, 0.3793, 0.9769], ["O", "4a", 0.1209, 0.3987, 0.5377], ["O", "4a", 0.1632, 0.1665, 0.6511], ["O", "4a", 0.1739, 0.0011, 0.3751], ["O", "4a", 0.2212, 0.1769, 0.0721], ["O", "4a", 0.2888, 0.321, 0.4272], ["O", "4a", 0.3297, 0.4992, 0.6266], ["O", "4a", 0.3411, 0.3285, 0.8475], ["O", "4a", 0.3862, 0.0908, 0.959], ["O", "4a", 0.4054, 0.1177, 0.5201], ["O", "4a", 0.4571, 0.2748, 0.2806]], "relaxed_in": "r²SCAN", "starting_structure": "a calculated one from the Materials Project"}, "ground_state": {"method": "r²SCAN", "program": "dft", "energy_above_hull_meV_per_atom": 0, "magnetic_order": "none"}, "notes_on_the_results": {"on_the_method": {"known_error": "We have no test on bands as narrow as its electrons' and holes', whose masses depend strongly on the functional, and whose real carriers often hop as small polarons."}}, "run_times": {"this_property": ["r²SCAN single point with band energies, 5 runs (40 atoms, 18 k-points): from 34 s (bands at 32 k-points) to 3.7 min (bands at 320 k-points) on 16 vCPUs (AMD EPYC), summing to 12 min.", "r²SCAN single point with band energies (40 atoms, 18 k-points, bands at 1 k-point): 34 s on 4 vCPUs (AMD EPYC).", "BoltzTraP2, band interpolation and Boltzmann transport (40 atoms, 11 bands, 388 irreducible k-points): 4 s on 4 vCPUs (AMD EPYC).", "Together these used 3.3 vCPU-hours."]}}